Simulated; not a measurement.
{"formula": "Sb2Se", "space_group": "C2/m", "property": "orbital make-up of the electronic states", "method": {"name": "r²SCAN+rVV10, with Löwdin's projections of the states", "program": "our DFT code", "known_error": "In our tests on 61 crystals, our DFT code and VASP agreed within 0.05 eV on a centre and 1 point on a share nine times in ten, but another choice of orbitals often changes a share by 10 to 60% of itself, and typically moves a centre by 0.1 eV, or by 0.3 for an early metal's d and 0.7 for a metal's p."}, "notes": ["Our DFT code projects the states on free atoms' orbitals, made orthogonal by Löwdin's method, and our own script averages over energy, so counts and shares are approximate.", "A shell's centre is the mean energy of the middle 80% of its filled states, over all its element's atoms, and its marks are the means around their 10% and 90% points. Its count includes its share of the bonds, so a formally empty shell has one too.", "Energies are from the Fermi level, and states are counted down to −17 eV. A shell may have gaps between its marks, so its centre is a mean and needn't be a level. Weight in a distant band can pull a mark far out, and the centre too.", "Densities of states are of both spins, and are converged to about 5%, except beside narrow peaks and in dips. Those at the Fermi level are averaged over about 0.1 eV, so beside a steep edge they take in its tail.", "The rest of the states lies in shells that aren't named, such as most elements' outer s, or in no orbital, as between the atoms.", "These states are calculated without spin–orbit coupling, which would split Sb 5p and Se 4p."], "caution": "The crystal's structure or ground state is in some doubt; see the notes after the results.", "structure": {"cell": {"a": 12.671, "b": 4.177, "c": 7.279, "beta": 121.47}, "sites": [["Sb", "2a", 0, 0, 0], ["Sb", "2d", 0, 0.5, 0.5], ["Sb", "4i", 0.1747, 0, 0.8291], ["Se", "4i", 0.3582, 0, 0.701]], "relaxed_in": "r²SCAN+rVV10", "starting_structure": "a calculated one from the Alexandria database"}, "values": {"filled_shells": {"Sb 5s": {"electrons_per_atom": 1.8, "centre_eV": -9.23, "lower_mark_eV": -12.1, "upper_mark_eV": -3.4}, "Sb 5p": {"electrons_per_atom": 3.0, "centre_eV": -3.66, "lower_mark_eV": null, "upper_mark_eV": -1.0}, "Se 4p": {"electrons_per_atom": 4.4, "centre_eV": -3.17, "lower_mark_eV": -6.5, "upper_mark_eV": -1.0}}, "states_at_the_fermi_level_per_eV_per_atom": 0.32, "mean_states_per_eV_per_atom_in_ranges_from_the_fermi_level": {"−1.5 to 0 eV": 0.48, "−0.3 to 0 eV": 0.31, "0 to 0.3 eV": 0.34, "0 to 1.5 eV": 0.4}, "shares_at_the_fermi_level_percent": {"Sb 5p": 63, "Se 4p": 20, "Sb 5s": 13, "the rest": 5}, "states_at_the_fermi_level_per_eV_per_atom_of_its_element": {"Sb 5s": 0.06, "Sb 5p": 0.3, "Se 4p": 0.19}}, "ground_state": {"method": "r²SCAN+rVV10", "program": "our DFT code", "energy_above_hull_meV_per_atom": 75, "magnetic_order": "none"}, "notes_on_the_results": {"notes": ["Part of Sb 5p lies far down, among the s bands, which pull its lower mark down to −9.1 eV, so that isn't given as a value.", "Within 1.5 eV of the Fermi level the density of states, per eV and atom and averaged over about 0.1 eV, is highest (0.69) at −1.35 eV. Within 1.5 eV of the Fermi level it is lowest (0.30) at −0.35 eV.", "The remaining notes are on the crystal's structure and ground state.", "Another structure of this formula, one built by analogy with a form of Sb₂Te, in space group P-3m1, whose strongest bonds, judged by their lengths, form layers, lies 53 meV per atom below the crystal."]}, "run_times": {"this_property": ["Our DFT code, r²SCAN+rVV10 single point with density of states (6 atoms, 10×10×10 k-mesh, 18×18×18 k-mesh for the density of states): 64 s on 16 vCPUs (AMD EPYC)."]}}